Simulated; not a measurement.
{"formula": "La3Pd4Zn2", "space_group": "C2/m", "property": "plasma frequency and Fermi velocity", "method": {"name": "r²SCAN", "program": "The DFT code and BoltzTraP2 26.3.1", "known_error": "In our tests on 28 metals, its plasma frequencies missed the measured ones by 13% in the median and were mostly too high, most of all in the magnets Fe and FeSn, at 1.7 and 2.6 times the measured."}, "notes": ["BoltzTraP2 interpolated the bands from 2101 irreducible k-points. The sums over the Fermi surface are at 300 K, without spin–orbit coupling. The plasma frequency is Drude's, unscreened. All electrons are taken to have one mean free path λ, which isn't calculated. Correlations that make electrons heavier are left out."], "structure": {"cell": {"a": 10.238, "b": 4.409, "c": 8.874, "beta": 97.1}, "sites": [["La", "2a", 0, 0, 0], ["La", "4i", 0.3774, 0, 0.6197], ["Pd", "4i", 0.0869, 0, 0.6401], ["Pd", "4i", 0.2799, 0, 0.9114], ["Zn", "4i", 0.3191, 0, 0.2131]], "relaxed_in": "r²SCAN", "starting_structure": "a calculated one from the Alexandria database"}, "values": {"plasma_frequency_eV": 3.04, "rms_fermi_velocity_1e5_m_per_s": 3.66, "resistivity_times_mean_free_path_1e-16_ohm_m2": 20.9, "lowest_plasma_frequency_eV": 2.62, "highest_plasma_frequency_eV": 3.53, "resistivity_times_mean_free_path_along_best_axis_1e-16_ohm_m2": 16.9, "resistivity_times_mean_free_path_along_worst_axis_1e-16_ohm_m2": 25.5}, "ground_state": {"method": "r²SCAN", "program": "dft", "energy_above_hull_meV_per_atom": 29, "magnetic_order": "none"}, "notes_on_the_results": {"notes": ["The plasma frequency is 3.53 eV along b, 2.90 at 8° from c and 2.62 at 8° from the normal to the bc plane, with a root mean square of 3.04. On their own k-mesh, these sums have 0.58 states per eV and atom at the Fermi level.", "The resistivity times λ is 16.9 × 10⁻¹⁶ Ω m² along b, 22.3 at 3° from the normal to the ab plane and 25.5 at 3° from a, with a harmonic mean of 20.9.", "The remaining notes are on the crystal's structure and ground state.", "Another structure of this formula, one from Alexandria in space group C2/m too but with its atoms arranged differently, lies 17 meV per atom below the crystal."]}, "run_times": {"this_property": ["r²SCAN single point with band energies, 8 runs (9 atoms, 240 k-points): from 18 s (bands at 124 k-points) to 49 s (bands at 1,050 k-points) on 16 vCPUs, summing to 4.3 min.", "BoltzTraP2, band interpolation and Boltzmann transport, 4 runs (9 atoms, 7 bands): from 3 s (319 irreducible k-points) to 23 s (2,101 irreducible k-points) on 4 vCPUs (AMD EPYC), summing to 34 s.", "Together these used 71 vCPU-minutes."]}}